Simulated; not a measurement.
{"formula": "LiHgI", "space_group": "Cmcm", "property": "Bader charges", "method": {"name": "r²SCAN+rVV10, with Bader's analysis of the density", "program": "our DFT code", "known_error": "In our tests on over 100 crystals, our DFT code's and VASP's mean charges of an element differed by 0.01 e in the median, and by about 0.3 e at most, in perchlorates, where our DFT code's match a calculation with all the electrons."}, "notes": ["A Bader charge is not an oxidation state: in a salt it's usually smaller, and in an alloy it also counts how the atoms share the space.", "Our own script averages the atoms' charges, and gives any maximum of the density on a bond between two like atoms of a non-metal or metalloid to those atoms.", "The values leave out spin–orbit coupling.", "The remaining notes are on the crystal's structure and ground state.", "The gap in r²SCAN+rVV10 is typically 20 to 30% too narrow, by our tests."], "caution": "The crystal's structure or ground state is in some doubt; see the notes after the results.", "structure": {"cell": {"a": 4.238, "b": 17.231, "c": 5.69}, "sites": [["Li", "4c", 0, 0.2155, 0.25], ["Hg", "4c", 0, 0.0363, 0.25], ["I", "4c", 0, 0.8174, 0.25]], "relaxed_in": "r²SCAN+rVV10", "starting_structure": "a calculated one from the Alexandria database"}, "values": {"mean_charges_e": {"Li": 0.9, "Hg": -0.04, "I": -0.86}, "mean_basin_volumes_Å3": {"Li": 4.2, "Hg": 43.9, "I": 54.1}}, "ground_state": {"method": "r²SCAN+rVV10", "program": "our DFT code", "energy_above_hull_meV_per_atom": 178, "magnetic_order": "none"}, "notes_on_the_results": {"notes": ["The remaining notes are on the crystal's structure and ground state.", "The crystal's relaxation moved far from the starting structure.", "The crystal's strongest bonds, judged by their lengths, formed layers before its relaxation, and now form a three-dimensional network."]}, "run_times": {"this_property": ["Our DFT code, r²SCAN+rVV10 single point with Bader charges (6 atoms, 216 k-points): 22 s on 4 vCPUs (Intel Xeon)."]}}